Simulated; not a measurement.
{"material": "amorphous As₂₅Se₂₉Te₂₇S₁₉", "family": "selector and phase-change alloys", "design": {"base": "As", "second": "Se", "second_percent": 29, "third": "Te", "third_percent": 27, "fourth": "S", "fourth_percent": 19}, "nominal_atomic_percent": {"As": 25.0, "S": 19.0, "Se": 29.0, "Te": 27.0}, "method": "One cell of this glass, which learned potentials quenched from the melt and DFT then relaxed. One cell's values scatter about the glass's. The melts were cooled under a load, which was chosen to bring six trial glasses near their measured densities. So fast a quench leaves more disorder than a real glass has, and the composition may really crystallise or unmix. VASP then calculated the cells in r²SCAN+rVV10 at one k-point, without spin. A cell counts as relaxed if no force is over 0.15 eV/Å. A learned potential proposes how the ions follow a strain or a field, and directions in which it slides are pinned. That can leave one cell's modulus a fifth too high. The moduli are Voigt's averages, an upper bound. Neighbours are counted within 0.4 Å of the sum of their covalent radii but not across four-membered rings, and their means are over the atoms. The mean bond length averages each kind of bond's median. The formation energy is from the elements' crystals and molecules, whose runs had their own cutoff and k-meshes, with no correction. The electrons' responses are plain r²SCAN's. The spectrum is of independent electrons on a finer mesh, with the empty bands raised by HSE06's shift. Tauc's line is fitted where α is 100,000 to 400,000 per cm. The index is at 1550 nm, from that spectrum alone. The index leaves out the defects' absorption, below the Tauc gap or under 0.25 eV in r²SCAN. A nearly gapless cell's index can be a fifth from the others'.", "check_against_measurements": {"summary": "Against measurements on chalcogenide films and glasses, this method's mean error, and its root-mean-square error in a change, were: density 3% low and 4% (32 cases, and 1 with no value); Young's modulus 14% low and 20% (32 cases); index 7% high and 11% (18 cases); dielectric constant κ 4% high and 24% (8 cases, and 2 with no value); Tauc gap 22% low and 29% (27 cases). Over amorphous materials of all sorts, they were 1% high and 2% for 50 bond lengths, and 1% high and 13% for 53 coordination numbers. Between like materials the Tauc gap did no better than predicting no change. There were too few cases to judge dielectric constant κ. No formation energy or thermal conductivity was compared.", "properties": {"density": {"bar": "met", "least_change_taken_as_resolved": "10%"}, "Young's modulus": {"bar": "missed, with an error in a change of 20%, against a bar of 13% and 44% for predicting no change", "least_change_taken_as_resolved": "22%"}, "refractive index": {"bar": "missed, with an error in a change of 11%, against a bar of 3.5% and 22% for predicting no change", "least_change_taken_as_resolved": "13%"}, "mean bond length": {"bar": "missed, with an error in a change of 2.7% among films, against a bar of 2% and 22% for predicting no change", "least_change_taken_as_resolved": "4%"}, "mean coordination number": {"bar": "missed, with an error in a change of 13% (15% among films), against a bar of 10% and 69% for predicting no change", "least_change_taken_as_resolved": "17%"}}, "failed": {"Tauc gap, between like materials": "an error in a change of 29%, against a bar of 9% and 24% for predicting no change"}}, "atoms_in_the_cell": {"As": 24, "S": 18, "Se": 28, "Te": 26}, "density_g_per_cm3": 4.434, "youngs_modulus_gpa": 13.118, "mean_coordination": 2.312, "mean_bond_length_angstrom": 2.48, "formation_energy_ev_per_atom": 0.029, "bulk_modulus_gpa": 12.993, "shear_modulus_gpa": 4.925, "failures": [], "structure_from_the_learned_potential": {"cubic_cell_side_angstrom": 14.263, "positions_angstrom": {"As": [[11.023, 0.368, 6.316], [7.312, 2.009, 1.468], [8.513, 13.375, 7.946], [4.693, 8.564, 3.314], [7.313, 6.731, 7.378], [6.104, 9.894, 6.462], [0.521, 7.697, 9.116], [2.523, 1.486, 4.056], [13.81, 5.359, 4.167], [13.648, 8.066, 6.055], [2.823, 12.976, 10.753], [7.29, 10.963, 2.345], [13.138, 10.002, 12.203], [10.136, 5.719, 8.522], [10.033, 9.1, 3.995], [11.574, 13.199, 12.776], [4.092, 3.897, 6.292], [10.807, 7.078, 1.69], [0.481, 6.616, 13.09], [0.864, 8.65, 2.431], [9.242, 7.698, 11.29], [4.093, 5.404, 12.848], [7.795, 0.923, 4.894], [9.114, 11.129, 11.463]], "S": [[2.679, 8.895, 0.986], [6.261, 4.237, 5.738], [4.671, 5.085, 10.732], [8.392, 10.58, 4.295], [13.522, 6.445, 7.736], [5.596, 7.985, 5.341], [12.887, 11.573, 13.776], [7.601, 9.0, 7.9], [2.954, 0.043, 8.906], [10.128, 9.406, 12.506], [9.377, 6.324, 6.471], [1.07, 13.83, 11.878], [10.38, 12.499, 7.104], [9.417, 6.222, 0.075], [7.976, 5.661, 9.299], [9.915, 0.325, 4.325], [12.257, 6.927, 4.643], [11.494, 12.543, 10.69]], "Se": [[8.298, 3.602, 2.967], [1.333, 10.246, 11.761], [4.138, 1.476, 5.791], [3.081, 4.841, 4.38], [3.798, 1.607, 1.943], [14.07, 6.165, 10.884], [10.864, 9.525, 1.769], [2.405, 8.618, 4.294], [5.604, 10.341, 13.879], [11.746, 2.254, 11.48], [0.432, 6.254, 2.076], [9.26, 12.345, 13.507], [2.55, 13.351, 4.316], [8.822, 7.122, 3.115], [13.881, 2.986, 12.165], [6.874, 0.024, 2.87], [9.312, 1.393, 7.717], [2.733, 3.417, 13.154], [5.038, 10.951, 3.275], [13.322, 8.327, 13.96], [13.943, 13.637, 7.197], [10.519, 5.993, 12.456], [10.773, 7.879, 9.473], [4.52, 13.84, 12.287], [6.897, 13.298, 6.175], [9.42, 1.677, 0.362], [2.413, 6.529, 8.168], [12.124, 9.65, 6.931]], "Te": [[2.584, 8.363, 12.878], [7.112, 8.651, 1.032], [7.13, 3.238, 11.756], [13.326, 0.783, 3.136], [11.888, 3.684, 3.267], [6.31, 4.901, 14.145], [1.677, 10.509, 6.632], [6.282, 1.763, 9.392], [11.992, 3.389, 6.415], [3.346, 2.28, 9.677], [2.202, 14.183, 14.029], [8.141, 0.686, 12.625], [6.29, 13.337, 10.378], [0.28, 2.457, 6.504], [12.337, 3.926, 0.536], [0.639, 12.717, 2.754], [2.638, 3.844, 1.457], [13.848, 1.566, 0.37], [0.35, 11.762, 8.727], [12.772, 0.677, 9.566], [5.884, 4.58, 3.315], [6.483, 10.195, 11.52], [4.319, 7.475, 9.549], [13.249, 10.994, 4.958], [0.297, 2.908, 9.332], [4.1, 10.209, 8.295]]}}, "structure_relaxed_by_dft": {"cubic_cell_side_angstrom": 14.358, "positions_angstrom": {"As": [[11.082, 0.302, 6.449], [7.674, 1.725, 1.878], [8.6, 13.688, 8.38], [4.338, 8.842, 3.466], [7.291, 6.667, 7.221], [6.111, 9.97, 6.469], [0.803, 7.687, 9.219], [2.295, 1.361, 3.878], [14.111, 5.62, 4.056], [13.843, 8.392, 6.183], [3.014, 13.296, 10.993], [7.331, 10.901, 2.335], [13.311, 10.117, 12.053], [9.993, 5.383, 8.446], [10.041, 9.103, 3.959], [11.576, 13.197, 12.847], [3.977, 3.745, 6.308], [10.848, 7.227, 1.44], [0.488, 6.601, 13.15], [0.685, 8.945, 2.08], [9.319, 7.683, 11.122], [4.267, 5.479, 13.058], [7.836, 0.736, 5.226], [9.023, 11.169, 11.414]], "S": [[2.58, 9.259, 0.848], [6.246, 3.861, 6.055], [4.9, 5.158, 10.976], [8.275, 10.423, 4.336], [13.836, 6.662, 7.692], [4.97, 8.216, 5.589], [12.952, 11.588, 13.716], [7.761, 8.919, 7.625], [3.126, 0.209, 9.08], [10.27, 9.453, 12.213], [9.35, 6.042, 6.377], [1.038, 13.859, 11.953], [10.352, 12.64, 7.511], [9.399, 6.336, 14.278], [7.843, 5.676, 9.209], [9.857, 14.319, 4.558], [12.648, 7.245, 4.586], [11.475, 12.706, 10.729]], "Se": [[8.606, 3.285, 3.432], [1.434, 10.411, 11.793], [3.802, 1.336, 5.725], [3.354, 5.005, 4.427], [3.734, 1.669, 1.921], [0.186, 5.972, 10.869], [10.797, 9.703, 1.739], [2.044, 9.672, 3.961], [5.561, 10.347, 14.053], [11.93, 2.071, 11.296], [0.812, 6.511, 2.026], [9.224, 12.235, 13.565], [2.335, 13.329, 3.869], [9.019, 7.039, 3.025], [13.956, 2.966, 12.06], [6.767, 14.24, 3.226], [9.468, 1.542, 7.777], [2.429, 3.908, 13.345], [5.067, 11.132, 3.227], [13.312, 8.38, 13.739], [14.199, 13.238, 6.8], [10.529, 6.023, 12.406], [10.916, 7.486, 9.344], [4.458, 0.085, 12.554], [6.854, 13.411, 6.717], [9.782, 1.051, 0.901], [2.748, 6.588, 8.302], [12.055, 9.776, 6.973]], "Te": [[2.566, 8.426, 12.909], [6.94, 8.582, 1.105], [7.799, 3.37, 12.171], [13.173, 0.993, 2.974], [12.131, 4.104, 3.002], [6.025, 3.84, 14.26], [2.222, 10.241, 7.181], [6.523, 2.066, 10.025], [11.994, 3.391, 6.222], [2.94, 2.468, 9.748], [2.026, 0.168, 14.118], [8.482, 0.502, 13.069], [6.453, 13.766, 10.814], [0.276, 2.679, 6.212], [12.689, 4.204, 0.278], [0.07, 12.904, 2.682], [2.783, 4.065, 1.583], [13.734, 1.576, 0.143], [0.52, 11.772, 8.733], [12.916, 0.493, 9.514], [6.284, 4.454, 3.693], [6.502, 10.21, 11.699], [4.592, 7.447, 9.813], [12.919, 11.52, 5.227], [0.234, 2.879, 8.999], [4.513, 10.408, 8.668]]}}, "run_times": ["melt and quench on a learned NEP in LAMMPS, and an anneal on PET-MAD-S 1.6, 6 runs (96 to 104 atoms): 1,014 to 1,137 s each on 4 vCPUs (AMD EPYC).", "r²SCAN+rVV10 relaxation in VASP, 6 runs (96 to 104 atoms): 887 to 3,538 s each on 16 vCPUs (AMD EPYC, Intel Xeon).", "r²SCAN response to a field in VASP, with no result, 3 runs: 60 to 238 s each on 16 vCPUs (AMD EPYC, Intel Xeon).", "r²SCAN+rVV10 elastic constants in VASP, 6 runs (96 to 104 atoms): 1,110 to 2,147 s each on 16 vCPUs (AMD EPYC, Intel Xeon).", "HSE06 levels in VASP, 4 runs (96 to 104 atoms): 180 to 268 s each on 16 vCPUs (AMD EPYC).", "r²SCAN optical spectrum in VASP, 4 runs (96 to 104 atoms): 564 to 971 s each on 16 vCPUs (AMD EPYC).", "r²SCAN response to a field in VASP (104 atoms): 1,987 s on 16 vCPUs (AMD EPYC).", "r²SCAN+rVV10 force constants in VASP (104 atoms): 831 s on 16 vCPUs (Intel Xeon)."]}